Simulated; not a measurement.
{"formula": "LaUTiO6", "space_group": "P-31c", "property": "Bader charges", "method": {"name": "r²SCAN+U (U = 1 eV on uranium and 1.4 eV on Ti), with Bader's analysis of the density", "program": "our DFT code", "known_error": "In our tests on over 100 crystals, our DFT code's and VASP's mean charges of an element differed by 0.01 e in the median, and by about 0.3 e at most, in perchlorates, where our DFT code's match a calculation with all the electrons."}, "notes": ["A Bader charge is not an oxidation state: in a salt it's usually smaller, and in an alloy it also counts how the atoms share the space.", "Our own script averages the atoms' charges, and gives any maximum of the density on a bond between two like atoms of a non-metal or metalloid to those atoms.", "The values leave out spin–orbit coupling.", "The remaining notes are on the crystal's structure and ground state.", "The ground state's moments on uranium are the spins alone, without the orbital moments that spin–orbit coupling brings. The real moments on uranium, and their order, may be quite different, or they may vanish.", "In our tests on UO₂, CeO₂ and CeF₃, the gap in r²SCAN+U was about 1 to 3 eV too narrow (against the measured gaps in Chen and Kaltsoyannis, J. Phys. Chem. C 126, 11426, 2022; Lukens et al., Chemical Science, 2023; and Itoh et al., Journal of Luminescence, 2009).", "With spin–orbit coupling a gap in r²SCAN+U is usually too narrow, so it needn't be nearer the real one than the gap without.", "r²SCAN+U can choose the wrong magnetic order, or give one to a crystal that really has none."], "caution": "The crystal's structure or ground state is in some doubt; see the notes after the results.", "values": {"mean_charges_e": {"La": 2.28, "U": 2.81, "Ti": 2.37, "O": -1.24}, "mean_basin_volumes_Å3": {"La": 19.5, "U": 15.6, "Ti": 6.9, "O": 15.0}}, "structure": {"cell": {"a": 5.494, "c": 10.098}, "sites": [["La", "2b", 0, 0, 0], ["U", "2c", "1/3", "2/3", 0.25], ["Ti", "2d", "2/3", "1/3", 0.25], ["O", "12i", 0.023, 0.3753, 0.6427]], "relaxed_in": "r²SCAN+U (U = 1 eV on uranium and 1.4 eV on Ti)", "starting_structure": "a calculated one from the Alexandria database"}, "ground_state": {"method": "r²SCAN+U", "program": "our DFT code", "energy_above_hull_meV_per_atom": 59, "magnetic_order": "ferromagnetic", "kind_of_order_is_decided_in_this_method": false}, "notes_on_the_results": {"notes": ["The remaining notes are on the crystal's structure and ground state.", "The magnetic order is undecided, since the lowest states are too close to rank with confidence."]}, "run_times": {"this_property": ["Our DFT code, r²SCAN+U single point with Bader charges (18 atoms, 196 k-points, spin-polarised): 37 s on 16 vCPUs (Intel Xeon)."]}}